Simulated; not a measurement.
{"formula": "Y4Au3Ga", "space_group": "Pmm2", "property": "optical response and colour of a metal", "method": {"name": "r²SCAN", "program": "dft", "known_error": "In our tests on 21 metals, its reflectance near 633 nm missed the measured one by 4 percentage points in the median, but by 19 to 28 in copper, TiN and AuAl₂, and in an earlier test by 38 in VN."}, "notes": ["The spectrum is that of independent particles, without local fields or spin–orbit coupling. The free electrons' damping isn't calculated, but taken as 0.1 eV. The transitions between bands are smeared by 0.1 eV, and their lifetimes, which would smooth peaks and dips, are left out.", "A reflectance is a flat surface's at normal incidence, and the colour is that of its mirror reflection in daylight. They and ε are means over polarisations. The film is free-standing and has that mean ε, and the sunlight is AM1.5G. The sphere is far smaller than the wavelength, and a value for a range is a mean over photon energy.", "r²SCAN puts the filled d bands of Au too high, so any transitions from them begin too low, in a true metal by some tenths of an eV.", "The lowest plasmon is taken as the first energy at which ε₁ rises through zero with an ε₂ under 2, or under 5 if that zero is sharp. The strongest peak of energy loss can lie far higher. Over 8 eV ε₁ often grazes zero, so the plasmon can be many eV wide, and another zero could have counted. Its energy hasn't been tested against measurement."], "structure": {"cell": {"a": 3.764, "b": 4.566, "c": 11.086}, "sites": [["Y", "1a", 0, 0, 0], ["Y", "1b", 0, 0.5, 0.2837], ["Y", "1c", 0.5, 0, 0.5014], ["Y", "1d", 0.5, 0.5, 0.7792], ["Au", "1a", 0, 0, 0.728], ["Au", "1b", 0, 0.5, 0.5542], ["Au", "1c", 0.5, 0, 0.2211], ["Ga", "1d", 0.5, 0.5, 0.0597]], "relaxed_in": "r²SCAN", "starting_structure": "a calculated one from the Alexandria database"}, "values": {"unscreened_plasma_energy_of_free_electrons_eV": 2.99, "least_unscreened_plasma_energy_over_polarisations_eV": 1.67, "polarisation_of_plasmon_and_onset": "along a", "lowest_plasmon_eV": 12.79, "interband_onset_eV": null, "reflectance_percent": {"450 nm": 45, "550 nm": 57, "633 nm": 58, "650 nm": 58}, "permittivity_at_633_nm": {"ε1": -5.9, "ε2": 15}, "interband_ε2": {"0.5 eV": 71, "0.75 eV": 45, "1 eV": 30, "1.25 eV": 30, "1.5 eV": 24, "2 eV": 14, "3 eV": 5.3, "5 eV": 7.5}, "plasmonic_quality_−ε1/ε2_at_633_nm": 0.4, "colour_CIELAB": {"L*": 80, "a*": -3, "b*": 12, "C*": 12}, "sunlight_absorbed_by_an_opaque_piece_percent": 41, "daylight_through_a_10_nm_film_percent": 36, "width_of_hyperbolic_range_eV": 0.0, "absorption_of_a_small_sphere_in_water_um2_per_um3": {"400 to 700 nm": 29, "700 to 1350 nm": 5.6}, "mean_interband_ε2_from_800_to_2500_nm": 37}, "ground_state": {"method": "r²SCAN", "program": "dft", "energy_above_hull_meV_per_atom": 26, "magnetic_order": "none"}, "notes_on_the_results": {"notes": ["The free electrons' plasma energy is 2.99 eV (4.2 along a, 2.5 along b and 1.7 along c). The plasmon is given for light polarised along a, where the crystal conducts best. That polarisation's ε₁ first rises through zero at 3.46 eV, but with an ε₂ of 4.8 that is too damped to count as a plasmon. With such a loss a zero counts only if its width is under a fifth of its energy, and this one's width is 1.70 eV. The lowest zero that is sharp, or has little loss, is the plasmon at 12.79 eV.", "Up to 8 eV, the mean ε₂ of the transitions between bands has a local peak of 7.9 at 4.6 eV. For light polarised along a, the ε₂ of the transitions between bands is already over 1 at 0.3 eV, the lowest energy that is looked at, so no onset is given. A clear window, in which it stays under 1 just above the plasmon, is looked for only where the plasmon lies under 5 eV.", "At 633 nm, depending on the polarisation, it reflects 57% along a, 56% along b and 61% along c, a contrast of 5 points.", "Between 0.5 and 5 eV, a small sphere of it in water absorbs with its most prominent peak at 2.96 eV, where its cross-section for each volume is 46 μm² per μm³ and ε is −3.5 + 5.1i for the polarisation that absorbs most. The sphere's plasmon needs ε₁ near −3.5 and a small ε₂.", "From 4.75 eV to 6.16 eV, ε₁ is negative for one polarisation and positive for another, and that is the widest of several such stretches. But to count as hyperbolic it has to be larger in size than ε₂ in both, and no such range is 0.05 eV wide. Within that stretch it comes nearest at 5.32 eV, where ε is −0.33 + 6.1i along a, −0.91 + 7.5i along b and 1.5 + 6.8i along c."]}, "run_times": {"this_property": ["r²SCAN single point with independent-particle optics (8 atoms, 324 k-points, 162-point k-mesh for the optics, 133 bands, k·p interpolation between the k-points): 2.1 min on 4 vCPUs (AMD EPYC)."]}}